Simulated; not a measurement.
{"title": "A matched pair for the selective deposition of Ru: Ru(tmm)(CO)₃, with EtOH as the inhibitor, on Ru(0001) and on hydroxylated Si₃N₄", "precursor": "Ru(tmm)(CO)₃ [tricarbonyl(trimethylenemethane)ruthenium]", "inhibitor": "EtOH [ethanol]", "co-reactant": "H₂ [hydrogen]", "series": ["Selective deposition: Ru(tmm)(CO)₃ [tricarbonyl(trimethylenemethane)ruthenium], after each inhibitor, on two surfaces. The first is bare Ru(0001), and the second is β-Si₃N₄(0001) with 6.0 OH and 6.0 NH per nm²", "Selective deposition: Ru(tmm)(CO)₃ [tricarbonyl(trimethylenemethane)ruthenium], after EtOH [ethanol], on two surfaces. The first is bare Ru(0001), and the second is each member in turn"], "method": "Plane-wave PAW DFT, on periodic slabs. Learned potentials quenched any glass and proposed the poses and paths, and r²SCAN+rVV10 refined the lowest, so it gives the structures, bond lengths and charges. The other functionals' energies are single points on those structures, with hybrids only where the slab has a gap. A lower pose or path may exist, and only a few sorts of first reaction were searched. On a layer those were up to three sorts at what is left of the surface, and one attack on the inhibitor.", "known_errors": "Such calculations failed our test of whether they predict a measured selectivity. A kinetic rule, which we fixed beforehand, turned their energies into a call of growth on one surface, on the other, or with no selectivity. It was right for 22 of 50 published cases (44%), where always saying “no selectivity” is right for 25. Of the 25 selective cases it got 6 and had 3 backwards, and it called 9 of the other 25 selective. Where all the functionals agreed it was right for 19 of 38. On 24 further cases it got 11, as does that same guess. This tests the slabs, the energies and that rule together, and says nothing of any one energy's accuracy. The simpler comparisons of rates that are given here weren't tested themselves, and neither they nor the methods' agreement should be read as a forecast of whether or where a film grows. Each surface is one small, ideal patch, which is taken to stay as it is. A rate is that of the most reactive site that was found, however scarce, so a face with few such sites can seem as reactive as one with many. Steps, grain boundaries, dirt, later reactions, the precursor's decomposition in the gas and the growth of nuclei are left out, so a ratio of first steps' rates isn't a film's selectivity. This method's transition states missed our check against measurements: r²SCAN+rVV10 put 18 of 19, mostly of small molecules on silicon and metals, lower against the gas than experiments do, and was off by 0.38 eV on average (76% of their mean size, or 3.7 decades in a rate at 250 °C), and rev-vdW-DF2 by 0.30 eV (59%). A second check judged r²SCAN+rVV10's mean errors by pass marks that we fixed beforehand. Its measurements are mostly of small molecules, and its desorptions mostly of weakly bound ones, near 200 K. The 55 free-energy barriers to desorption from metals were 22% off, mostly too high, which passes, but is no better than guessing one value for all (rev-vdW-DF2 was 30% off, mostly too low, and misses). Without Au and Ag r²SCAN+rVV10's error is 32%, which would miss. The 31 on bare oxides and graphite were 18% off, which passes (rev-vdW-DF2 was 29% off, and misses). The 20 prefactors of desorption were 1.5 decades off, mostly too high, which only just passes, but is no better than guessing one value for all. The 16 free-energy barriers to a first reaction on metals were 26% off, mostly too low, which misses (rev-vdW-DF2 was 26% off, mostly too low, and misses). The 14 free-energy barriers to a layer's decomposition on metals were 51% off, mostly too high, which misses, and is no better than guessing one value for all (rev-vdW-DF2 was 50% off, and misses). The worst was four times too high, in a perfect layer that left its fragments no free site, and 3 more layers gave no value. The 10 chances that a precursor reacts at a collision were 4.2 decades off, too high in 8, which misses, and is no better than guessing one value for all (rev-vdW-DF2 was 4.0 decades off, too high in 8, and misses). About half of those references are our estimates from the dose that saturates a face, whereas the calculation is for its best site. The 12 chances that H₂ or CH₄ reacts at a collision with a metal were 1.6 decades off, too high in 12, which passes (rev-vdW-DF2 was 1.0 decades off, too high in 10, and passes). The 43 full layers' densities were 27% off, which misses. On metals the outcome was right for 42 of 43 molecules that react on heating, and 18 of 27 that leave whole, which misses. Another 5 of its slowest cases hadn't ended. No rate was checked for a precursor of Mo, Ru or Hf, on a native oxide, or for any precursor on a layer. The hydroxylated Si₃N₄ slab isn't in its lowest form. The values here count from the slab as it was prepared, unless they say otherwise.", "definitions": "Energies are electronic ones, in eV, with no zero-point term. A binding energy, a top and a reaction energy count from the surface and the molecule apart, and are negative where they lie lower. A reaction's top is its highest saddle, or what stands in for one, and its products may lie higher still. Its barrier is that top above the whole molecule's bound state, as it's given. No barrier was searched between that state and the gas or a path's start, so the desorption barrier is taken as the binding's size. A reaction's values are those of the site where its path was followed, and its product may lie lower at another. A table of the fastest reaction's rates takes each method's own fastest at each temperature. But on a layer each reaction's way in from the gas was followed too, and gives the top where it's the harder step. A layer's loss counts from the intact layer, with any co-reactant apart. It's that of one of the better-held molecules, so a weaker one may go sooner, and the last ones later. A method that has no value for it is given r²SCAN+rVV10's in the fates. Those and the uptakes are a freshly dosed layer's, before any co-reactant. A star marks what is bound to the surface, and ·H a molecule or ligand that has taken up a hydrogen.", "rates": {"about": "Rates are by transition-state theory, from each named method's energies on r²SCAN+rVV10's structures, with a value for each temperature. The spread is the range of the methods' logarithms. rev-vdW-DF2 and optB88-vdW are close kin, so their agreement shows little. Gases are ideal, with their translation, rigid rotation, symmetry number and spin. Calculated vibrations are r²SCAN+rVV10's harmonic ones, of the whole molecule and of the surface's light atoms that it engages. A small imaginary one counts as real, and any under 50 cm⁻¹ is raised to that. Estimated vibrations come from a rule of ours, which turns a gas's rigid motions into soft vibrations and is fitted to calculated ones, so their prefactors are only typical ones. On 919 calculated states, most of them outside that fit, it misses the free energy's thermal part by 12% on average (about 13-fold in a rate at 280 °C), and by far more with bulky ligands, so it's shifted to match a like calculated state where there is one. For a bulky precursor that is bonded or reacting on an insulator's layer, that shift instead comes from fits of ours to how tightly its structure is held, made on about 4,000 calculated states. With each face left out in turn, they miss those states' thermal part by 5% on average (about threefold in a rate at 250 °C). They're less sure in the most crowded states, and at a top that is no saddle. On a conductor's layer the same fits are used, and are less sure, since they were made on insulators. They're corrected there by half of their mean miss on the clean face, for that precursor or else for others. Every site is taken to cover 0.2 nm², to match the calculated one, to ignore its neighbours and to trap each molecule that strikes it while it's empty. Desorption follows from that by detailed balance. “At once” marks a constant over kT/h, about 10¹³ s⁻¹, where this theory fails and no spread is given. A reaction's rate is how fast an unreacted site is converted for good, if that were its only reaction. A product can fall back until its by-product leaves, or until a further step uses it up, which is assumed to take a second. Only the time that a site spends unreacted is counted, unless a reaction's note says otherwise, so a rate can exceed that step's. A layer's group that leaves as a molecule counts as lost only once it's in the gas. An H atom that splits off an arriving molecule on a metal is assumed not to return. The rate includes the wait for a molecule, so it can't exceed the collisions, and methods that all reach that limit may still differ on the barrier. Tunnelling, other conformers and a weakly bound molecule's free gliding are left out, so the spread isn't the whole error. These are single steps on an ideal face, and not rates of growth.", "celsius": [150, 250, 350], "pressures_Pa": {"precursor": 10, "inhibitor": 100, "co-reactant": 100}}, "surfaces": {"Ru(0001)": {"is": "bare Ru(0001)", "work_function_eV": {"r²SCAN+rVV10": 5.15}}, "hydroxylated Si₃N₄": {"is": "β-Si₃N₄(0001) with 6.0 OH and 6.0 NH per nm²", "note": "The crystal's own narrow channels run straight through the slab, to its held back. Its lowest empty level lies at its back.", "slab's_band_edges_from_the_vacuum_eV": {"r²SCAN+rVV10": {"highest_filled": -6.61, "lowest_empty": -1.92}, "HSE06-D3(BJ)": {"highest_filled": -7.25, "lowest_empty": -2.17}}}}, "precursor_on_the_clean_surfaces": {"Ru(0001)": {"cell": "1.01 nm², 64 atoms before the gas, 3×3 k-points and 540 eV", "doubts": ["Some of these results are doubtful; see the notes after them."], "whole_molecule": {"held_by": "10 bonds between its C and the face's Ru, 3 bonds between its Ru and the face's Ru and 1 bond between its O and the face's Ru", "shortest_distances_Å": {"its C to the face's Ru": 2.0, "its Ru to the face's Ru": 2.66, "its O to the face's Ru": 2.19}, "its_most_stretched_bond": "Ru–C, by 61%", "bader_charge_of_the_bound_molecule_e": -1.39, "binding_energy_eV": {"r²SCAN+rVV10": -4.17, "rev-vdW-DF2": -3.54, "optB88-vdW": -3.2, "spread": "0.97 eV (23%)"}, "vibrations": "calculated", "desorption": {"log10_prefactor_per_second_at_250_C": 18.9, "log10_rate_constant_per_second": {"r²SCAN+rVV10": [-32.3, -22.5, -15.8], "rev-vdW-DF2": [-24.7, -16.3, -10.7], "optB88-vdW": [-20.7, -13.1, -8.0], "spread": [11.6, 9.4, 7.8]}}}, "fastest_reaction_by_r²SCAN+rVV10_at_250_C": {"equation": "Ru(tmm)(CO)₃ → C₇H₅O₃Ru* + H*, by C–H scission", "doubts": ["Its top is the highest structure on the lowest way through all that DFT's search calculated, and may be no true saddle.", "Some of these results are doubtful; see the notes after them."], "sort": "scission of one of its C–H bonds", "lengths_at_its_top_Å": {"C–H, parting": 1.57}, "bader_charge_of_the_gas's_atoms_at_its_end_e": -1.74, "reaction_energy_eV": {"r²SCAN+rVV10": -4.55, "rev-vdW-DF2": -3.88, "optB88-vdW": -3.49, "spread": "1.06 eV (23%)"}, "vibrations": "calculated", "log10_prefactor_per_second_at_250_C": 13.1, "notes_on_the_results": {"doubts": ["An approximate top stands in for its transition state, so its rate is rough."]}}, "other_reactions": [{"equation": "Ru(tmm)(CO)₃ → Ru(tmm)(CO)₂* + CO*", "doubts": ["Some of these results are doubtful; see the notes after them."], "r²SCAN+rVV10": {"reaction_energy_eV": -4.26}, "notes_on_the_results": {"doubts": ["At 250 °C its product mostly falls back.", "Its top has no imaginary vibration among the atoms that were moved, so it's very flat, or needs more of the face to move.", "Its reaction energy is that of a lower form of the product, to which no way was calculated."]}}], "notes_on_the_results": {"doubts": ["The bound molecule has a bond far longer than in the gas (Ru–C, by 61%), so it's only loosely called whole. Its binding, and the barriers that count from it, are those of a molecule that has already opened or partly come apart."]}}, "hydroxylated Si₃N₄": {"cell": "1.50 nm², 150 atoms before the gas, 1×1 k-points and 540 eV", "whole_molecule": {"held_by": "no bond or hydrogen bond, going by distances", "shortest_distances_Å": {"its O to the face's H": 2.45}, "bader_charge_of_the_bound_molecule_e": -0.01, "binding_energy_eV": {"r²SCAN+rVV10": -0.66, "rev-vdW-DF2": -0.5, "optB88-vdW": -0.7, "HSE06-D3(BJ)": -0.64, "ωB97M-V": -0.71, "spread": "0.21 eV (32%)"}, "vibrations": "calculated", "desorption": {"log10_prefactor_per_second_at_250_C": 17.3, "log10_rate_constant_per_second": {"r²SCAN+rVV10": [10.7, 12.0, 12.8], "rev-vdW-DF2": [12.6, "at once", "at once"], "optB88-vdW": [10.2, 11.6, 12.5], "HSE06-D3(BJ)": [11.0, 12.2, 13.0], "ωB97M-V": [10.2, 11.6, 12.5], "spread": [2.4, null, null]}}}, "fastest_reaction_by_r²SCAN+rVV10_at_250_C": {"equation": "O–H* + Ru(tmm)(CO)₃ → O–Ru(CO)₃(tmm·H)*", "doubts": ["Some of these results are doubtful; see the notes after them."], "sort": "addition of the face's O–H to its tmm ligand and its Ru", "lengths_at_its_top_Å": {"O–H, parting": 1.52, "H–C, forming": 1.27, "Ru–O, forming": 3.11}, "bader_charge_of_the_gas's_atoms_at_its_end_e": 0.7, "reaction_energy_eV": {"r²SCAN+rVV10": -0.9, "rev-vdW-DF2": -0.72, "optB88-vdW": -1.0, "HSE06-D3(BJ)": -0.86, "ωB97M-V": -0.98, "spread": "0.28 eV (31%)"}, "vibrations": "calculated", "log10_prefactor_per_second_at_250_C": 12.6, "notes_on_the_results": {"doubts": ["A path with a saddle 0.35 eV lower was passed over, for its poorer product or its other stages.", "Its reaction energy is that of a lower form of the product, to which no way was calculated."]}}, "other_reactions": [{"equation": "Ru(tmm)(CO)₃ → Ru(tmm)(CO)₂* + CO", "r²SCAN+rVV10": {"reaction_energy_with_the_by_product_in_the_gas_eV": 0.86}}]}}, "inhibitor_on_the_clean_surfaces": {"Ru(0001)": {"cell": "1.01 nm², 64 atoms before the gas, 3×3 k-points and 540 eV", "whole_molecule": {"held_by": "1 bond between its O and the face's Ru", "shortest_distances_Å": {"its O to the face's Ru": 2.25}, "bader_charge_of_the_bound_molecule_e": 0.02, "binding_energy_eV": {"r²SCAN+rVV10": -1.01, "rev-vdW-DF2": -0.82, "optB88-vdW": -0.85, "spread": "0.19 eV (19%)"}, "vibrations": "calculated", "desorption": {"log10_prefactor_per_second_at_250_C": 16.4, "log10_rate_constant_per_second": {"r²SCAN+rVV10": [5.4, 7.5, 8.9], "rev-vdW-DF2": [7.6, 9.3, 10.5], "optB88-vdW": [7.2, 9.0, 10.2], "spread": [2.2, 1.8, 1.6]}}}, "fastest_reaction_by_r²SCAN+rVV10_at_250_C": {"equation": "EtOH → C₂H₅O* + H*, by C–H scission", "doubts": ["Some of these results are doubtful; see the notes after them."], "sort": "scission of one of its C–H bonds", "lengths_at_its_top_Å": {"C–H, parting": 1.52}, "bader_charge_of_the_gas's_atoms_at_its_end_e": -0.55, "reaction_energy_eV": {"r²SCAN+rVV10": -1.32, "rev-vdW-DF2": -1.01, "optB88-vdW": -0.89, "spread": "0.43 eV (33%)"}, "vibrations": "calculated", "log10_prefactor_per_second_at_250_C": 12.0, "notes_on_the_results": {"doubts": ["By r²SCAN+rVV10 at 250 °C its H could return within a second, so its rate holds only if that H is carried off."]}}, "other_reactions": [{"equation": "EtOH → OEt* + H*, by O–H scission", "r²SCAN+rVV10": {"reaction_energy_eV": -1.74}}]}, "hydroxylated Si₃N₄": {"cell": "1.50 nm², 150 atoms before the gas, 1×1 k-points and 540 eV", "whole_molecule": {"held_by": "2 hydrogen bonds between its O and the face's H and 1 hydrogen bond between its H and the face's O", "shortest_distances_Å": {"its O to the face's H": 1.71, "its H to the face's O": 1.89}, "bader_charge_of_the_bound_molecule_e": 0.04, "binding_energy_eV": {"r²SCAN+rVV10": -0.79, "rev-vdW-DF2": -0.73, "optB88-vdW": -0.83, "HSE06-D3(BJ)": -0.74, "ωB97M-V": -0.76, "spread": "0.10 eV (13%)"}, "vibrations": "calculated", "desorption": {"log10_prefactor_per_second_at_250_C": 16.7, "log10_rate_constant_per_second": {"r²SCAN+rVV10": [8.6, 10.1, 11.2], "rev-vdW-DF2": [9.3, 10.7, 11.7], "optB88-vdW": [8.1, 9.7, 10.9], "HSE06-D3(BJ)": [9.1, 10.6, 11.5], "ωB97M-V": [8.9, 10.4, 11.4], "spread": [1.2, 1.0, 0.8]}}}, "fastest_reaction_by_r²SCAN+rVV10_at_250_C": {"equation": "OH* + EtOH → OEt* + H₂O", "sort": "condensation of its O–H with the face's O–H group", "lengths_at_its_top_Å": {"O–H, parting": 1.15, "Si–O, parting": 1.91, "H–O, forming": 1.24, "Si–O, forming": 1.95}, "reaction_energy_with_the_by_product_in_the_gas_eV": {"r²SCAN+rVV10": -0.08, "rev-vdW-DF2": -0.08, "optB88-vdW": -0.16, "HSE06-D3(BJ)": -0.11, "ωB97M-V": -0.15, "spread": "0.08 eV"}, "desorption_barrier_of_the_by_product_eV": {"r²SCAN+rVV10": 0.55, "rev-vdW-DF2": 0.45, "optB88-vdW": 0.51, "HSE06-D3(BJ)": 0.46, "ωB97M-V": 0.52, "spread": "0.10 eV (18%)"}, "vibrations": "calculated", "log10_prefactor_per_second_at_250_C": 12.0}, "other_reactions": [{"equation": "EtOH → OEt* + H*, by O–H scission, opening one of the face's Si–N bonds", "r²SCAN+rVV10": {"reaction_energy_eV": 0.31}, "notes_on_the_results": {"doubts": ["At 250 °C its product mostly falls back."]}}]}}, "inhibitor_layers": {"Ru(0001)": {"form": "a layer of C₂H₅O from EtOH, held by O–Ru bonds (EtOH → C₂H₅O* + ½ H₂)", "molecules_in_the_cell": 9, "molecules_per_nm2": 5.7, "height_Å": 4.6, "bonds_to_the_face": {"O–Ru": {"for_each_molecule": 2.6, "mean_Å": 2.17}}, "share_of_the_face_hidden_from_above": 0.93, "widest_opening_from_above_Å": 1.1, "widest_opening_with_one_missing_Å": 1.6, "energy_of_adding_the_first_eV": {"r²SCAN+rVV10": -1.15, "rev-vdW-DF2": -1.01, "optB88-vdW": -1.08, "spread": "0.14 eV (12%)"}, "loss_by_heat": {"equation": "C₂H₅O* → C₂H₄O + H*", "doubts": ["Some of these results are doubtful; see the notes after them."], "note": "In r²SCAN+rVV10 its top is crossed far faster than this, and the rate is set by the escape of what leaves.", "reaction_energy_with_the_by_product_adsorbed_eV": {"r²SCAN+rVV10": -0.02, "rev-vdW-DF2": -0.02, "optB88-vdW": 0.07, "spread": "0.09 eV"}, "reaction_energy_with_the_by_product_in_the_gas_eV": {"r²SCAN+rVV10": 1.34, "rev-vdW-DF2": 1.13, "optB88-vdW": 1.29, "spread": "0.21 eV (16%)"}, "vibrations": "calculated", "log10_rate_per_molecule_per_second": {"r²SCAN+rVV10": [3.2, 6.1, 8.0], "rev-vdW-DF2": [5.7, 8.0, 9.2], "optB88-vdW": [4.8, 7.2, 8.6], "spread": [2.5, 1.9, 1.2]}, "notes_on_the_results": {"doubts": ["The layer is crowded, in that its weakest molecule gains 0.6 eV less than a lone one in r²SCAN+rVV10. Any one molecule's loss can relieve that, so a fast loss may only thin the layer."]}}}, "hydroxylated Si₃N₄": {"no_layer": "No layer was built, since by r²SCAN+rVV10 the whole molecule leaves within a second even at 100 °C, and no reaction that was found would leave a lasting product within an hour at 1 kPa and up to 400 °C."}}, "precursor_on_a_full_layer": {"Ru(0001)": {"note": "These take the layer as given, though r²SCAN+rVV10 doesn't show it to stay at 150 or 250 or 350 °C.", "cell": "1.57 nm², with 172 atoms in the slab and its layer, 2×2 k-points and a cutoff of 540 eV", "doubts": ["Some of these results are doubtful; see the notes after them."], "whole_molecule": {"held_by": "no bond or hydrogen bond, going by distances", "shortest_distances_Å": {"its O to an inhibitor's H": 2.62}, "height_of_its_Ru_above_the_undisturbed_layer's_highest_heavy_atom_Å": 2.7, "bader_charge_of_the_bound_molecule_e": -0.02, "binding_energy_eV": {"r²SCAN+rVV10": -0.47, "rev-vdW-DF2": -0.37, "optB88-vdW": -0.57, "spread": "0.20 eV (43%)"}, "vibrations": "estimated", "desorption": {"log10_rate_constant_per_second": {"r²SCAN+rVV10": ["at once", "at once", "at once"], "rev-vdW-DF2": ["at once", "at once", "at once"], "optB88-vdW": [12.1, "at once", "at once"]}}}, "fastest_reaction_by_r²SCAN+rVV10_at_250_C": {"equation": "Ru(tmm)(CO)₃ → C₇H₅O₃Ru* + H*, by C–H scission", "doubts": ["Some of these results are doubtful; see the notes after them."], "sort": "scission of one of its C–H bonds", "lengths_at_its_top_Å": {"C–H, parting": 1.68}, "reaction_energy_eV": {"r²SCAN+rVV10": 0.02, "rev-vdW-DF2": 0.45, "optB88-vdW": 0.33, "spread": "0.43 eV"}, "vibrations": "estimated", "log10_prefactor_per_second_at_250_C": 11.9, "notes_on_the_results": {"doubts": ["By r²SCAN+rVV10 at 250 °C its H could return within a second, so its rate holds only if that H is carried off.", "Its saddle wasn't followed down to the reactants and the products.", "The search moved inhibitors by up to 2.1 Å across the face, and the energies include that. No barrier to those moves was calculated, so the layer may block more than this shows."]}}, "notes_on_the_results": {"doubts": ["The whole precursor also has a lower state between the inhibitors. The rates don't wait in it, and so may be too high where it's cool."]}}}, "precursor_on_a_layer_with_one_molecule_missing": {"Ru(0001)": {"note": "These take the layer as given, though r²SCAN+rVV10 doesn't show it to stay at 150 or 250 or 350 °C.", "cell": "1.57 nm², with 164 atoms in the slab and its layer, 2×2 k-points and a cutoff of 540 eV", "whole_molecule": {"held_by": "no bond or hydrogen bond, going by distances", "shortest_distances_Å": {"its O to an inhibitor's H": 2.68}, "height_of_its_Ru_above_the_undisturbed_layer's_highest_heavy_atom_Å": 3.0, "bader_charge_of_the_bound_molecule_e": -0.01, "binding_energy_eV": {"r²SCAN+rVV10": -0.42, "rev-vdW-DF2": -0.33, "optB88-vdW": -0.53, "spread": "0.20 eV (48%)"}, "vibrations": "estimated", "desorption": {"log10_rate_constant_per_second": {"r²SCAN+rVV10": ["at once", "at once", "at once"], "rev-vdW-DF2": ["at once", "at once", "at once"], "optB88-vdW": [12.6, "at once", "at once"]}}}, "other_reactions": [{"equation": "Ru(tmm)(CO)₃ → C₇H₅O₃Ru* + H*, by C–H scission", "doubts": ["Its product was made from a whole precursor that had reached the metal, by moving one H atom, and no path to that form was searched.", "Some of these results are doubtful; see the notes after them."], "notes_on_the_results": {"doubts": ["The search moved inhibitors by up to 1.6 Å across the face, and the energies include that. No barrier to those moves was calculated, so the layer may block more than this shows."]}}], "notes_on_the_results": {"doubts": ["The whole precursor binds more strongly once it has entered between the inhibitors, which is listed as a reaction."]}}}, "comparison": {"about": "These are calculated steps on ideal slabs, and no forecast of whether or where a film grows, even where the methods agree. A rule that we built on such steps called 22 of 50 published cases of selective deposition rightly (44%), where always saying “no selectivity” gets 25. What follows comes from the same states as the rates above. The precursor's uptake is how often an empty site gains it for at least a second. Where the bound molecule stays that long, every collision is assumed to count, less any that a calculated saddle before that state turns back. Otherwise it's the collisions times the chance of its likeliest reaction that leaves its central atom there. It has a range where a product can fall back or carry that atom off, or where the whole molecule, if it ignored its neighbours, would fill most sites but leaves within a second, as the further step that uses that state up takes a second or no time. Where r²SCAN+rVV10 has a by-product leave within that second, its calculated exit is the further step, and gives no range. By our own criterion the inhibitor stays where a lone molecule takes the layer's form within 100 s at 100 Pa, and then can't return to the gas within a second. A form that loses an H to a metal, or an acidic one to a bare metallic nitride's N or a metal's adsorbed O (whose hop to the metal is assumed), stays instead unless it's over 0.2 eV uphill in free energy, with that H adsorbed or gone as H₂ at 0.1 Pa, and always where we lack the H's energy. The layer is then taken to be complete, unless heat removes one of its molecules, or takes one over the top of a scission on a metal (other than a β hydrogen's), within a second, which may only thin it, and the precursor then has no rate. Nor has it where a form that wouldn't last crosses such a top, or loses one of two fragments other than H, sooner than it returns to the gas. Otherwise, where no form stays the surface is taken to be clean, though a few molecules may still break there, and where only another form does, whose layer wasn't calculated, the precursor has no rate. A layer is full by our own cut-off on what a further molecule gains, and a missing molecule's site is as it was before the inhibitor came. Further bonds, cross-links and reactions of a molecule's leftover ligands are left out, and only a few sorts of loss were searched. A form that has given off a by-product is assumed not to return, though on a hydroxylated oxide it might, by taking a neighbouring OH's proton.", "the_inhibitor's_fate": {"Ru(0001)": {"r²SCAN+rVV10": ["thins or decomposes", "thins or decomposes", "thins or decomposes"], "rev-vdW-DF2": ["thins or decomposes", "thins or decomposes", "thins or decomposes"], "optB88-vdW": ["thins or decomposes", "thins or decomposes", "thins or decomposes"]}, "hydroxylated Si₃N₄": {"r²SCAN+rVV10": ["reacts too slowly to stay", "reacts too slowly to stay", "reacts too slowly to stay"], "rev-vdW-DF2": ["reacts too slowly to stay", "reacts too slowly to stay", "reacts too slowly to stay"], "optB88-vdW": ["reacts too slowly to stay", "reacts too slowly to stay", "reacts too slowly to stay"], "HSE06-D3(BJ)": ["reacts too slowly to stay", "reacts too slowly to stay", "reacts too slowly to stay"], "ωB97M-V": ["reacts too slowly to stay", "reacts too slowly to stay", "reacts too slowly to stay"]}}, "log10_of_the_precursor's_uptake_on_Ru(0001)_over_that_on_hydroxylated Si₃N₄": {"without the inhibitor": {"r²SCAN+rVV10": [14.7, 12.8, 11.8], "rev-vdW-DF2": [14.9, 13.0, "11.6 to 13.1"], "optB88-vdW": [12.8, 11.3, 10.9], "spread": [2.1, 1.7, 2.2]}}, "at_250_C": {"the inhibitor": "By r²SCAN+rVV10, on Ru(0001) the inhibitor thins or decomposes, and on hydroxylated Si₃N₄ it reacts too slowly to stay. On Ru(0001) the layer's form lasts only if the H that it loses is carried off. On Ru(0001) heat removes a better-held molecule of the layer in about 10^-6 s (C₂H₅O* → C₂H₄O + H*, +1.3 eV). What that leaves can differ from the calculated gap.", "without the inhibitor": "By r²SCAN+rVV10, on Ru(0001) the precursor binds by 4.2 eV and stays, and is assumed to be taken up at every collision, which is an upper limit, as any barrier on its way in is left out. On Ru(0001) its bound state already has a bond far longer than in the gas, and so is partly reacted. On hydroxylated Si₃N₄ the precursor is taken up by reacting (O–H* + Ru(tmm)(CO)₃ → O–Ru(CO)₃(tmm·H)*), at about 10^-9 s⁻¹. On hydroxylated Si₃N₄ that reaction may have an easier way than the one that is given, so the rate may be too low. Its calculated uptake is at least tenfold faster on Ru(0001) by all 3 methods."}}, "run_times": {"about": "Measured hours of all the calculations that this pair draws on, most of which other records share. A card is a GPU.", "programs": ["dft", "dft", "PET-MAD-S 1.6.0", "dft-python", "simple-dftd3 1.7"], "r²SCAN+rVV10": {"core_hours": 1768.09, "card_hours": 0.29}, "rev-vdW-DF2": {"core_hours": 279.3}, "optB88-vdW": {"core_hours": 276.88}, "HSE06-D3(BJ)": {"core_hours": 1.24, "card_hours": 0.09}, "ωB97M-V": {"core_hours": 6.08, "card_hours": 0.19}, "searches, and other runs": {"core_hours": 836.73, "card_hours": 0.38}}}